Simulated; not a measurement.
{"material": "amorphous SiO₂/largely crystalline HfO₂ with an oxide layer of 75% Dy and 25% Sm", "family": "dipole layers between amorphous silica and largely crystalline hafnia", "design": {"dopant": "Dy", "codopant": "Sm", "share": 25}, "added_cations_1e14_per_cm2": {"Dy": 5.44, "Sm": 1.81}, "method": "Learned potentials made this structure. NEP89 quenched the two films, and PET-MAD relaxed them, and then, with every mass set to 25 u, melted the middle of the stack at 5000 K, held it at 3200 K for 4.5 ps, cooled it to 1400 K in 9 ps and then to 100 K, and relaxed it. r²SCAN in our DFT code at 500 eV (PAW, Γ point, dipole correction) then relaxed it for up to 12 steps, towards 0.12 eV/Å. Atoms tagged 0 stayed where the potentials put them, and those tagged 2 moved as one body. The undoped stacks' and crystalline oxides' values were calculated beforehand in our DFT code, with the same PAW files. A threshold shift is the vacuum step of a blank, which is the same stack with a layer of HfO₂, less this stack's. The learned potential is poor for open 4f shells, so it melted Y in place of Dy, and only the DFT relaxation tells the two apart. There Dy is trivalent, with its 4f electrons held in the core, so their levels are left out of the gap. The learned potential is poor for open 4f shells, so it melted Y in place of Sm, and only the DFT relaxation tells the two apart. There Sm is trivalent, with its 4f electrons held in the core, so their levels are left out of the gap.", "check_against_measurements": "This method missed its check: for six elements, differences between mean shifts were 0.32 V off, where 0.25 was allowed and predicting no change gives 0.44. That supports a large change's direction, and not its size. The other quantities are unchecked. Measured with Dy alone, in other stacks: about −0.25 V from a 1 nm cap, of which an unknown share reached the interface (Van Elshocht et al., Journal of Vacuum Science and Technology B 27, 209, 2009). No measured shift was compared for Sm.", "limits": "There is no silicon channel, gate metal or fixed charge, and the layer was put at the interface by hand. The potentials have no explicit long-range electrostatics. PET-MAD's energies favour large dipoles more than r²SCAN's do, so it probably exaggerates differences between layers. The slab's free faces can set its gap. The melt's height is fixed by an assumed volume for each oxide, which the added thickness mostly repeats.", "note": "This is one small glass. Its step scatters from glass to glass by 0.6 to 1.2 V, depending on the layer, so only the mean of many is a prediction. A state's shares are as our DFT code divides it among the atoms, and another division would give other shares.", "caution": "Some of these results are doubtful; see the notes after them.", "zero_of_the_shifts": "The blank only adds HfO₂ to HfO₂, which should shift nothing, yet its vacuum step lies 0.26 ± 0.05 V from that of the stack with no layer, for an unknown cause. So the zero of these shifts is unsure by about that much, and those from the blank were mostly more negative than the measured ones.", "threshold_shift_of_all_cells_V": {"mean": -0.396, "standard_error": 0.062, "cells": 128, "mean_from_the_stack_with_no_layer": -0.131}, "r2SCAN": {"vacuum_step_hafnia_less_silica_eV": -1.092, "slab_gap_eV": 3.208, "highest_filled_state_shares": {"O": 0.95, "Si": 0.01, "Hf": 0.02, "Dy": 0.02, "Sm": 0.0}, "lowest_empty_state_shares": {"O": 0.46, "Si": 0.54, "Hf": 0.0, "Dy": 0.0, "Sm": 0.0}, "threshold_shift_V": -0.497, "largest_force_left_eV_per_angstrom": 0.12, "dopants": {"Dy": {"effective_coordination_number": 5.41, "oxygen_bond_angstrom": 2.264, "share_of_its_oxygens_on_Si": 0.52, "share_of_its_oxygens_on_Hf": 0.62}, "Sm": {"effective_coordination_number": 5.44, "oxygen_bond_angstrom": 2.304, "share_of_its_oxygens_on_Si": 0.58, "share_of_its_oxygens_on_Hf": 0.67}}, "Si_O_Si_bridges": 37, "oxygens_on_one_Si": 21, "O_O_bonds": 0}, "structure_from_the_learned_potentials": {"cell_angstrom": [10.5, 10.5, 29.0], "elements": "O Si O O Si O O O O O O O Si Si O O Si Si O O Si O O O O O O Si Si O Si Si O Si Si Si O Si O O O Si Si O O O O O Si Si O O Si Si O O O O O O Si O O O O Si O O O O Si O O O O Hf O O Hf O O O O O O O Hf O O O O O O Hf O O O O Hf O O O Hf Hf O O Hf Hf O O O O O O O O Hf O Hf O Hf Hf O Hf O Hf O Hf O Hf Hf O Hf O O Hf O Hf Hf O O Hf O Hf O Dy O O Dy Sm O O Dy Sm O O Dy Dy O O O O O Dy", "tags": "11101010001001110000010010011111101100010101111100010010000101001011001012222211221111222121212211221211112221111112122212222121211121212221121111111111111111111111", "positions_angstrom": [[5.976, 8.604, 11.84], [4.354, 8.908, 11.888], [0.411, 2.481, 11.867], [10.174, 3.996, 5.114], [5.183, 0.705, 13.551], [6.128, 1.006, 5.592], [9.872, 1.599, 14.41], [4.032, 7.667, 8.216], [0.287, 7.834, 7.43], [8.171, 8.088, 7.78], [4.932, 1.34, 14.995], [9.475, 1.37, 5.506], [5.433, 10.312, 6.487], [3.565, 3.998, 9.455], [9.76, 8.737, 9.762], [5.313, 1.842, 12.383], [9.619, 8.668, 8.18], [2.504, 10.096, 6.748], [2.319, 4.42, 5.493], [2.261, 8.677, 5.946], [0.765, 8.012, 5.886], [6.879, 6.861, 9.839], [1.303, 0.606, 6.375], [10.314, 9.224, 5.275], [2.036, 9.231, 15.509], [5.412, 8.695, 6.169], [7.575, 3.194, 5.416], [1.892, 7.592, 15.428], [5.372, 7.756, 18.886], [4.692, 2.787, 9.853], [7.2, 9.151, 12.756], [5.786, 2.686, 11.086], [10.186, 4.062, 9.703], [4.936, 7.294, 6.912], [3.484, 5.137, 15.173], [0.813, 3.645, 10.83], [6.409, 2.52, 7.719], [6.594, 1.3, 8.78], [6.242, 6.45, 7.359], [2.159, 3.379, 9.951], [8.523, 5.543, 8.338], [9.786, 8.846, 11.363], [10.264, 0.127, 6.159], [6.877, 1.54, 10.29], [3.983, 5.296, 10.283], [1.107, 7.345, 14.009], [9.749, 7.354, 12.041], [7.547, 7.974, 13.81], [9.132, 2.937, 5.823], [0.816, 5.0, 5.747], [6.099, 10.469, 7.969], [1.962, 7.656, 9.857], [6.217, 2.586, 6.093], [9.75, 4.507, 8.212], [1.009, 4.89, 11.891], [9.269, 3.171, 7.427], [0.504, 5.069, 7.345], [4.152, 6.164, 6.035], [0.719, 6.55, 5.182], [3.766, 7.468, 12.273], [3.755, 4.588, 6.266], [3.266, 6.736, 15.325], [2.544, 9.824, 8.34], [3.454, 4.271, 7.829], [4.085, 10.111, 12.975], [7.463, 6.754, 8.351], [4.747, 4.787, 14.265], [6.431, 4.062, 11.465], [3.888, 0.28, 6.346], [4.923, 3.544, 5.767], [3.08, 8.557, 9.21], [9.679, 10.195, 7.622], [4.027, 0.692, 20.202], [2.843, 2.445, 21.866], [0.117, 2.437, 22.06], [4.247, 7.686, 22.356], [2.875, 0.688, 23.817], [8.127, 0.689, 23.817], [1.904, 0.074, 17.042], [6.591, 0.776, 19.478], [0.111, 5.933, 22.065], [8.121, 4.188, 23.831], [6.754, 4.407, 19.708], [9.316, 3.963, 20.267], [5.684, 2.761, 17.76], [6.071, 8.947, 17.956], [9.494, 4.184, 22.356], [2.871, 4.185, 23.826], [0.436, 0.682, 23.875], [7.392, 0.62, 16.438], [2.834, 5.931, 21.869], [4.7, 6.562, 18.085], [8.084, 5.931, 21.87], [1.862, 3.142, 16.611], [8.094, 2.447, 21.87], [0.117, 9.432, 22.057], [9.16, 0.89, 20.231], [4.254, 8.185, 20.044], [1.584, 2.436, 23.448], [8.124, 7.684, 23.821], [4.132, 4.009, 20.009], [5.682, 7.691, 23.886], [8.713, 5.022, 16.333], [9.011, 1.778, 16.203], [0.183, 1.17, 17.463], [3.528, 9.808, 17.937], [4.247, 4.188, 22.355], [6.836, 2.439, 23.453], [5.363, 9.436, 22.064], [8.951, 9.146, 17.805], [6.761, 5.054, 16.91], [1.483, 0.916, 19.82], [9.411, 7.584, 20.085], [3.11, 1.762, 17.679], [8.434, 9.64, 11.845], [0.432, 7.685, 23.881], [8.255, 5.798, 19.815], [5.687, 0.688, 23.878], [9.499, 7.682, 22.353], [5.68, 4.188, 23.884], [9.538, 7.305, 14.116], [4.253, 0.69, 22.352], [2.872, 7.684, 23.823], [6.831, 5.937, 23.456], [5.368, 2.44, 22.063], [2.994, 2.389, 19.691], [5.36, 5.939, 22.069], [2.72, 9.606, 19.78], [2.841, 9.435, 21.867], [5.237, 4.664, 18.344], [10.205, 7.675, 18.029], [9.4, 5.738, 18.179], [1.583, 9.432, 23.448], [0.636, 9.481, 11.961], [8.093, 9.435, 21.868], [7.485, 2.48, 19.799], [0.429, 4.183, 23.882], [9.504, 0.684, 22.35], [6.834, 9.436, 23.45], [6.611, 10.379, 13.649], [1.464, 3.415, 18.724], [1.58, 5.932, 23.452], [6.76, 7.269, 19.658], [10.41, 2.178, 19.248], [9.36, 5.323, 14.34], [7.69, 9.016, 16.01], [3.97, 9.318, 10.376], [3.736, 4.342, 16.651], [5.324, 0.63, 17.66], [1.644, 6.937, 11.792], [1.859, 1.444, 15.475], [1.183, 9.008, 18.565], [5.631, 6.088, 11.349], [7.836, 9.465, 19.637], [9.669, 9.271, 14.827], [7.96, 3.284, 15.395], [5.84, 3.341, 15.522], [0.709, 0.014, 13.891], [2.087, 4.316, 14.834], [0.999, 7.028, 16.628], [10.397, 3.626, 16.276], [8.792, 7.078, 16.111], [8.65, 2.588, 18.183], [0.162, 3.643, 13.747]]}, "structure_after_r2SCAN": {"cell_angstrom": [10.5, 10.5, 29.0], "elements": "O Si O O Si O O O O O O O Si Si O O Si Si O O Si O O O O O O Si Si O Si Si O Si Si Si O Si O O O Si Si O O O O O Si Si O O Si Si O O O O O O Si O O O O Si O O O O Si O O O O Hf O O Hf O O O O O O O Hf O O O O O O Hf O O O O Hf O O O Hf Hf O O Hf Hf O O O O O O O O Hf O Hf O Hf Hf O Hf O Hf O Hf O Hf Hf O Hf O O Hf O Hf Hf O O Hf O Hf O Dy O O Dy Sm O O Dy Sm O O Dy Dy O O O O O Dy", "tags": "11101010001001110000010010011111101100010101111100010010000101001011001012222211221111222121212211221211112221111112122212222121211121212221121111111111111111111111", "positions_angstrom": [[6.205, 8.857, 11.612], [4.581, 8.97, 11.791], [0.561, 2.283, 11.795], [10.174, 3.996, 5.114], [5.412, 0.691, 13.535], [6.128, 1.006, 5.592], [10.02, 1.675, 14.251], [4.032, 7.667, 8.216], [0.287, 7.834, 7.43], [8.171, 8.088, 7.78], [5.193, 1.362, 14.97], [9.475, 1.37, 5.506], [5.433, 10.312, 6.487], [3.602, 3.941, 9.449], [9.823, 8.747, 9.718], [5.494, 1.868, 12.406], [9.619, 8.668, 8.18], [2.504, 10.096, 6.748], [2.319, 4.42, 5.493], [2.261, 8.677, 5.946], [0.765, 8.012, 5.886], [6.866, 6.819, 9.838], [1.303, 0.606, 6.375], [10.314, 9.224, 5.275], [2.258, 9.406, 15.215], [5.412, 8.695, 6.169], [7.575, 3.194, 5.416], [2.2, 7.759, 15.193], [5.674, 7.911, 18.58], [4.776, 2.766, 9.858], [7.429, 9.2, 12.608], [5.911, 2.667, 11.062], [10.217, 3.959, 9.664], [4.936, 7.294, 6.912], [3.785, 5.341, 14.866], [0.867, 3.454, 10.73], [6.409, 2.52, 7.719], [6.594, 1.3, 8.78], [6.242, 6.45, 7.359], [2.213, 3.226, 9.843], [8.523, 5.543, 8.338], [10.064, 8.894, 11.275], [10.264, 0.127, 6.159], [6.962, 1.529, 10.272], [3.938, 5.21, 10.394], [1.359, 7.401, 13.845], [10.057, 7.382, 11.885], [7.74, 7.951, 13.587], [9.132, 2.937, 5.823], [0.816, 5.0, 5.747], [6.099, 10.469, 7.969], [1.982, 7.647, 9.786], [6.217, 2.586, 6.093], [9.75, 4.507, 8.212], [1.076, 4.708, 11.765], [9.269, 3.171, 7.427], [0.504, 5.069, 7.345], [4.152, 6.164, 6.035], [0.719, 6.55, 5.182], [4.109, 7.486, 12.184], [3.755, 4.588, 6.266], [3.602, 6.946, 15.044], [2.544, 9.824, 8.34], [3.454, 4.271, 7.829], [4.312, 10.116, 12.947], [7.463, 6.754, 8.351], [5.022, 4.977, 13.902], [6.589, 4.031, 11.408], [3.888, 0.28, 6.346], [4.923, 3.544, 5.767], [3.103, 8.579, 9.198], [9.679, 10.195, 7.622], [4.376, 0.877, 19.876], [3.237, 2.643, 21.567], [0.511, 2.635, 21.761], [4.641, 7.884, 22.057], [3.269, 0.886, 23.518], [8.521, 0.887, 23.518], [2.188, 0.263, 16.735], [6.894, 1.029, 19.191], [0.505, 6.131, 21.766], [8.515, 4.386, 23.532], [7.109, 4.584, 19.403], [9.698, 4.164, 19.984], [5.91, 2.957, 17.433], [6.357, 9.102, 17.649], [9.888, 4.382, 22.057], [3.265, 4.383, 23.527], [0.83, 0.88, 23.576], [7.671, 0.716, 16.28], [3.229, 6.129, 21.57], [4.965, 6.728, 17.793], [8.478, 6.129, 21.571], [2.185, 3.338, 16.318], [8.488, 2.645, 21.571], [0.512, 9.63, 21.758], [9.504, 1.121, 19.933], [4.604, 8.381, 19.757], [1.979, 2.634, 23.149], [8.518, 7.882, 23.522], [4.497, 4.187, 19.735], [6.077, 7.889, 23.587], [9.002, 5.14, 16.1], [9.239, 1.884, 16.038], [0.488, 1.352, 17.214], [3.805, 9.98, 17.631], [4.641, 4.386, 22.056], [7.23, 2.637, 23.154], [5.758, 9.634, 21.765], [9.3, 9.301, 17.457], [7.036, 5.218, 16.6], [1.826, 1.144, 19.574], [9.774, 7.759, 19.795], [3.391, 1.933, 17.365], [8.726, 9.701, 11.815], [0.827, 7.883, 23.582], [8.596, 5.98, 19.529], [6.081, 0.886, 23.579], [9.893, 7.88, 22.054], [6.074, 4.386, 23.586], [9.795, 7.395, 13.917], [4.647, 0.888, 22.053], [3.266, 7.882, 23.524], [7.225, 6.135, 23.157], [5.762, 2.638, 21.764], [3.357, 2.58, 19.385], [5.754, 6.137, 21.77], [3.043, 9.808, 19.484], [3.236, 9.633, 21.568], [5.577, 4.846, 18.054], [10.542, 7.845, 17.769], [9.728, 5.893, 17.91], [1.978, 9.63, 23.149], [0.909, 9.586, 11.76], [8.488, 9.633, 21.57], [7.838, 2.671, 19.556], [0.824, 4.381, 23.583], [9.898, 0.882, 22.052], [7.228, 9.634, 23.151], [6.848, 10.365, 13.624], [1.824, 3.627, 18.431], [1.974, 6.13, 23.153], [7.074, 7.401, 19.32], [10.768, 2.409, 18.968], [9.595, 5.404, 14.126], [7.937, 9.125, 15.733], [3.992, 9.36, 10.346], [4.079, 4.527, 16.31], [5.602, 0.804, 17.362], [1.981, 6.704, 11.684], [2.097, 1.678, 15.146], [1.475, 9.252, 18.29], [5.723, 6.005, 11.42], [8.141, 9.671, 19.314], [9.883, 9.37, 14.526], [8.213, 3.39, 15.19], [6.1, 3.494, 15.241], [0.898, 0.216, 13.584], [2.368, 4.55, 14.548], [1.402, 7.186, 16.453], [10.705, 3.778, 16.012], [9.111, 7.204, 15.895], [8.97, 2.835, 17.919], [0.35, 3.663, 13.634]]}, "notes_on_the_results": {"known_limit": "Where our DFT code holds a lanthanide's 4f shell in the core, it uses pslibrary's PAW files with an added f projector. That projector was set by agreement with VASP, so a repeat in VASP isn't wholly independent. "}, "run_times": ["melt and quench of 2 cells with the learned potential PET-MAD, 64 runs (164 atoms): 2,102 to 5,793 s each on 4 vCPUs (AMD EPYC, Intel Xeon).", "r²SCAN relaxation in our DFT code, 128 runs (164 atoms): 162 to 1,256 s each on 16 vCPUs (AMD EPYC, Intel Xeon).", "HSE06 single point in our DFT code, 4 runs (164 atoms): 432 to 1,277 s each on 16 vCPUs (AMD EPYC, Intel Xeon)."]}